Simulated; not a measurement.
{"formula": "Rb2SiTe3O12", "space_group": "R-3m", "property": "refractive index and optical absorption", "method": {"name": "r²SCAN by independent particles, moved to HSE06's gap, without excitons, local fields, phonons or spin–orbit coupling", "program": "dft", "known_error": "In our tests on 54 crystals with direct gaps over 1.2 eV, it missed the refractive index measured below the gap by 3% on average, while Abbe numbers were about a quarter too high, and absorption near the edge was often only half the measured."}, "notes": ["If p, d or f levels of Te form a band edge, spin–orbit coupling mixes them, which can brighten a weak or forbidden transition, though not one that parity forbids, and can shrink the spread between polarisations.", "The onsets share the error of HSE06's gap. In our tests on 150 semiconductors to which it gave 1 to 4 eV, HSE06 missed the measured gap by 0.3 eV on average, and was up to about 1 eV too narrow in ionic ones.", "The remaining notes are on the crystal's structure and ground state.", "The gap in r²SCAN is typically 20 to 30% too narrow, by our tests."], "structure": {"cell": {"a": 7.108, "c": 16.503}, "sites": [["Rb", "6c", 0, 0, 0.3676], ["Si", "3a", 0, 0, 0], ["Te", "9d", 0.5, 0, 0.5], ["O", "18h", 0.1218, 0.8782, 0.9415], ["O", "18h", 0.1315, 0.8685, 0.1986]], "relaxed_in": "r²SCAN", "starting_structure": "a guess, made by putting other elements into another crystal's structure, and relaxing or resizing it with learned potentials"}, "values": {"refractive_index_at_long_wavelengths": 1.84, "electronic_permittivity": 3.37, "refractive_index_at_589_nm": 1.87, "refractive_index_at_589_nm_by_polarisation": {"across c": 1.85, "along c": 1.92}, "birefringence_at_long_wavelengths": 0.066, "birefringence_at_589_nm": 0.073, "abbe_number": 30, "onset_of_direct_absorption_at_1_per_μm_eV": 3.74, "onset_above_band_gap_eV": 0.99, "onset_of_direct_absorption_at_10_per_μm_eV": 4.6, "direct_absorption_at_589_nm_per_μm": 0, "efficiency_of_an_ideal_solar_cell_0.5_μm_thick_by_direct_absorption_percent": 0.4}, "ground_state": {"method": "r²SCAN", "program": "dft", "energy_above_hull_meV_per_atom": 0, "magnetic_order": "none"}, "notes_on_the_results": {"notes": ["Every transition is moved up by 1.06 eV, which makes the least direct gap 2.91 eV, as in HSE06. The band gap in HSE06 is 2.75 eV, and without phonons nothing is absorbed between the two.", "The transition across r²SCAN's least direct gap, at Γ, is forbidden or nearly so: its Kane energy 2|p|²/m is under 0.01 eV. The first transition at that point whose mean Kane energy is 1 eV or more lies 0.85 eV higher.", "Direct absorption that is under 1 per μm, but can still matter in a thick piece, begins at the least direct gap of 2.91 eV.", "Some polarisation reaches 1 per μm at 3.73 eV, and at 4.07 eV all of them do, a spread of 0.34 eV. By axis, it is first reached at 3.73 eV across c and 4.07 eV along c.", "Up to 10 eV, the mean ε₂, smoothed by 0.1 eV, has a peak of 1.6 at 6.6 eV.", "Sunlight (AM1.5G) offers 3.5 mA/cm² above the band gap of 2.75 eV, of which a film 500 nm thick on a mirror, with no reflection at its front, absorbs 0.2 by direct transitions. With only the radiative loss of a perfect absorber with that gap, a film's efficiency would be 0.4%."]}, "run_times": {"this_property": ["HSE06 single point with band energies (18 atoms, 50 k-points, bands at 3 k-points): 41 s on 16 vCPUs (Intel Xeon).", "r²SCAN single point with independent-particle optics (18 atoms, 4×4×4 k-mesh, 124 bands, k·p interpolation between the k-points): 72 s on 4 vCPUs (Intel Xeon).", "r²SCAN single point with independent-particle optics (18 atoms, 4×4×4 k-mesh, 1 k-point for the optics, 26 empty bands): 23 s on 4 vCPUs (Intel Xeon).", "Together these used 17 vCPU-minutes."]}}